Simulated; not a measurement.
{"step": "CHOH* → HCO* + H*", "face": "Co(0001)", "about": "Part of a network of reactions for the thermal atomic layer deposition of Co on itself. The slab was cut from the crystal at rev-vdW-DF2's lattice (a = 2.478, c = 4.003 Å), and is 6.0 Å thick, with its lowest 50% of atoms held. It's a magnet in rev-vdW-DF2, with up to 1.7 μB on an atom, and the learned potentials that proposed its structures take no spin. In rev-vdW-DF2's tests of this slab with Cl, CO and an adatom, a finer k-mesh than the energies' moved an energy of adsorption by up to 0.02 eV (1.2%), a wider cell (where the site was the same) by 0.01 eV (0.7%), and more held layers by 0.02 eV (0.9%), where the percentages are of those energies' mean size. r²SCAN+rVV10 makes the clean slab a stronger magnet than rev-vdW-DF2 does (1.80 μB an atom against 1.67), and can stand apart on it: counted from CH₄ and H₂, it puts a C atom 0.67 eV higher, against at most 0.13 on the pure metals without spin.", "method": "Plane-wave PAW DFT in our DFT code. rev-vdW-DF2 made the structures and vibrations, from starts that learned potentials proposed, and r²SCAN+rVV10, optB88-vdW and RPBE are single points on those structures. optB88-vdW is close kin to rev-vdW-DF2, so their agreement shows little, and RPBE has no dispersion, so it binds large fragments too weakly. A star marks what is adsorbed. Each fragment is alone in its cell on a clean face, where a film that grows is crowded and rough. Energies are electronic, with no zero-point energy unless they say so. The slab is Co64, with its lowest 32 atoms held, in a cell of 0.85 nm² by 22.5 Å, with a dipole correction. Its k-mesh is 2×2 shifted for structures and 3×3 shifted for energies, which are extrapolated from a Gaussian smearing of 0.2 eV. Each energy had a search for lower electronic states. rev-vdW-DF2's also tested for a magnet, and the other methods have spin only where it found one. Wavenumbers are with the slab held still, so by the reduced mass the stretch of a bond to one of its atoms is too low, by up to about half where that atom is much the lighter. Reactants and products are each at their lowest found, and apart, from runs that aren't among those timed here. Atoms count as bonded within 1.22 times the sum of their covalent radii plus 0.1 Å, and hollows of different stacking aren't told apart.", "search": "The learned potential PET-MAD began 18 scans and 40 guesses with the bonds half made, and refined the lowest, which it also tried at 24 other places. Another learned potential climbed from 32 copies of the lowest tops. DFT tried 4 of the lowest paths, and a lower one may exist. Moves between sites and conformers are taken to be faster than the step. One calculator jumped between all these structures, which is the likely cause of any warning on its trajectory's energy.", "known_errors": ["Against 15 barriers of small molecules on Ru, Rh, Ir and NiAl, derived from measurements (three are those of functionals that match molecular beams, one of them RPBE), the mean absolute error was 0.41 eV (46% of the mean size) in rev-vdW-DF2, 0.50 (55%) in r²SCAN+rVV10, 0.35 (39%) in optB88-vdW and 0.16 (18%) in RPBE. On average rev-vdW-DF2 put the 7 from the gas 0.56 eV (77%) too low, the 5 splittings on the surface 0.29 eV (31%) too low and the 3 recombinations 0.28 eV (22%) too high. In rev-vdW-DF2, 29 differences between them of over 0.2 eV (0.87 on average) were 58% off, and 86% had the right sign. So rev-vdW-DF2 missed our pass mark (0.2 eV and 25%, with differences under 50% off and 85% right in sign). RPBE met it. Trends between faces are barely tested. No measured case had a halogen, a precursor or a large ligand, or was on Mo or a silicide.", "A random 162 steps were searched again on PET-MAD alone, about three times as hard and from another seed. In rev-vdW-DF2 its top was over 0.1 eV lower (about 14% of a typical barrier) in 24, and that much higher in 11. Only 10 of the lower ones were converged saddles that lead to the products, and those were at most 0.5 eV lower.", "As a test of the program alone, VASP made r²SCAN+rVV10 single points on the same structures for 1099 steps of smaller fragments without spin. Its barriers differed from our DFT code's by a mean 0.004 eV (0.6% of their mean size), and by at most 0.03."], "outcome": "The top is a saddle that was converged on DFT's forces, with a negative curvature along its mode. DFT relaxations from its two sides gave the structures before and after it. Those could stop at 0.05 eV/Å, so either may be a shelf and no true minimum.", "top_above_the_reactants_eV": {"rev-vdW-DF2": 0.77, "r²SCAN+rVV10": 0.68, "optB88-vdW": 0.72, "RPBE": 0.72, "range": "0.09 eV, 12% of their mean size (0.09 eV without RPBE)"}, "reaction_energy_eV": {"rev-vdW-DF2": -0.52, "r²SCAN+rVV10": -0.7, "optB88-vdW": -0.56, "RPBE": -0.4, "range": "0.30 eV, 55% of their mean size (0.18 eV without RPBE)", "signs": "agree"}, "rates": {"about": "By transition-state theory, at kT/h over the highest in free energy of the top and the two sides, with no tunnelling, diffusion or count of equivalent paths. Where two fragments meet, a constant is per site, and is to be multiplied by both coverages. The adsorbate's atoms vibrate harmonically on a rigid slab, with imaginary modes and those under 50 cm⁻¹ raised to that, which understates the entropy of what is loosely bound.", "°C": [200, 300, 400], "forward": {"rev-vdW-DF2_zero_point_change_to_the_top_eV": -0.14, "rev-vdW-DF2_prefactor_over_the_top_at_300_°C_per_s": "1.4e+13", "log10_rate_constant_per_s": {"rev-vdW-DF2": [6.5, 7.7, 8.5], "r²SCAN+rVV10": [7.4, 8.4, 9.2], "optB88-vdW": [7.0, 8.1, 8.9], "RPBE": [7.0, 8.1, 8.9], "range": [0.9, 0.7, 0.7], "range_without_RPBE": [0.9, 0.7, 0.7]}}, "backward": {"rev-vdW-DF2_zero_point_change_to_the_top_eV": -0.07, "rev-vdW-DF2_prefactor_over_the_top_at_300_°C_per_s": "5.0e+13", "log10_rate_constant_per_s": {"rev-vdW-DF2": [0.7, 3.0, 4.7], "r²SCAN+rVV10": [-0.3, 2.2, 4.0], "optB88-vdW": [0.7, 3.1, 4.7], "RPBE": [2.5, 4.5, 5.9], "range": [2.8, 2.3, 1.9], "range_without_RPBE": [1.0, 0.9, 0.7]}}}, "in_rev-vdW-DF2": {"apart": {"CHOH*": "C to 3 Co; H to 1 Co", "HCO*": "C to 2 Co; O to 2 Co", "H*": "H to 3 Co"}, "along_the_path": {"before": {"eV_against_the_top_on_the_structures_mesh": -0.47, "parting_O3–H4_Å": 0.99, "bonded": "C to 1 Co"}, "top": {"eV_against_the_top_on_the_structures_mesh": 0.0, "parting_O3–H4_Å": 1.35, "bonded": "C to 1 Co"}, "after": {"eV_against_the_top_on_the_structures_mesh": -1.21, "parting_O3–H4_Å": 2.8, "bonded": "C to 2 Co; O to 2 Co; H to 3 Co"}}, "at_the_top": {"bonds_to_the_slab_Å": {"C1–Co(s)": [1.83]}, "own_bonds_Å": {"C1–H2": 1.11, "C1–O3": 1.28}, "bader_charge_e": -0.32, "bader_charges_e": {"C1": 0.51, "H2": 0.07, "O3": -1.01, "H4": 0.11}, "work_function_eV": {"clean": 5.21, "with_it": 5.08}, "d_band_centre_of_the_bonded_atoms_when_clean_eV": -1.39, "moment_of_the_cell_μB": {"clean": 106.89, "with_it": 105.71}, "largest_move_of_a_slab_atom_Å": 0.13, "wavenumbers_cm-1": "1319i 63 115 177 329 475 663 806 1042 1220 1343 2850", "structure_Å": "C1 0.00 0.00 1.84; H2 0.01 -0.79 2.62; O3 -0.01 1.18 2.35; H4 -0.02 2.05 1.33; Co(s) -0.01 -0.64 0.13"}}, "run_times": ["a search for a fragment's poses with the learned potential PET-MAD (68 atoms): 153 s on 16 vCPUs (Intel Xeon).", "a search for a step's saddles with the learned potential PET-MAD (68 atoms): 556 s on 16 vCPUs (AMD EPYC).", "rev-vdW-DF2 search for a saddle and its ends in our DFT code, with the learned potential PET-MAD choosing the steps, 2 runs (68 atoms): 874 to 2,738 s each on 16 vCPUs (AMD EPYC).", "rev-vdW-DF2 relaxation of a slab in our DFT code (64 atoms): 82 s on 16 vCPUs (Intel Xeon).", "rev-vdW-DF2 single point on a slab in our DFT code, with a search for lower electronic states, 3 runs (64 to 68 atoms): 138 to 294 s each on 16 vCPUs (AMD EPYC, Intel Xeon).", "r²SCAN+rVV10 single point on a slab in our DFT code, with a search for lower electronic states, 2 runs (64 to 68 atoms): 241 to 532 s each on 16 vCPUs (AMD EPYC, Intel Xeon).", "optB88-vdW single point on a slab in our DFT code, with a search for lower electronic states, 2 runs (64 to 68 atoms): 175 to 277 s each on 16 vCPUs (AMD EPYC, Intel Xeon).", "RPBE single point on a slab in our DFT code, with a search for lower electronic states, 2 runs (64 to 68 atoms): 124 to 193 s each on 16 vCPUs (AMD EPYC).", "searches for saddles and their ends with a learned potential, and not DFT (68 atoms): 19 s on one shared H100.", "rev-vdW-DF2 force constants of an adsorbate by finite differences in our DFT code (68 atoms): 622 s on 16 vCPUs (Intel Xeon)."]}